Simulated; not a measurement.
{"formula": "Mg2Co5PtB2", "space_group": "P4/mbm", "property": "magnetocrystalline anisotropy and orbital moments", "method": {"name": "r²SCAN with spin–orbit coupling, in the projected form, by second variation, summed by tetrahedra, without the spins' canting", "program": "dft", "known_error": "On 20 ferromagnetic metals in our tests, given their measured structures and orders, it had the measured easy direction for 16 and the anisotropy constant within a factor of two for 10, but another order can reverse its sign. r²SCAN has no unique form for spins that can tilt. On 60 random magnets with small cells, in the DFT code but with smearing, older PAW data and coarser k-meshes, the spin–orbit part in its multicollinear form, which we trust less, differed from the projected form's by a median of 21%, and had the other sign for 6."}, "notes": ["The anisotropy field is 2K/M, the magnetic hardness is √(K/μ₀M²), and the bound on the energy product is for a coercivity as large as that field.", "With so heavy an element, second variation can be a third off a self-consistent result.", "The anisotropy is for 0 K, and includes the dipolar energy. We haven't tested the orbital moments against measurements.", "The remaining notes are on the crystal's structure and ground state.", "r²SCAN puts the magnetic metals Cr, Fe and Co too low in energy beside many of their compounds, so one that has been made can seem unstable, most of all where that element is among its competing phases.", "r²SCAN can give a metal moments that are too large, or that the real one lacks, and can choose the wrong order."], "caution": "The crystal's structure or ground state is in some doubt; see the notes after the results.", "structure": {"cell": {"a": 8.929, "c": 2.819}, "sites": [["Mg", "4g", 0.1775, 0.6775, 0], ["Pt", "2a", 0, 0, 0], ["Co", "2c", 0, 0.5, 0.5], ["Co", "8j", 0.0695, 0.2278, 0.5], ["B", "4g", 0.3811, 0.8811, 0]], "relaxed_in": "r²SCAN", "starting_structure": "a guess, made by putting other elements into a known structure and scaling its cell"}, "values": {"anisotropy_constant_MJ_per_m3": 6.56, "anisotropy_energy_meV_per_magnetic_atom": 0.92, "easy_axis": "c", "direction_is_clear_of_the_k_point_error": true, "anisotropy_field_T": 37, "magnetic_hardness_parameter": 6.48, "bound_on_the_energy_product_kJ_per_m3": 39, "spin_magnetisation_T": 0.44, "orbital_moments_μB": {"spins along c": {"Pt": 0.126, "Co1": 0.023, "Co2": 0.058}, "spins along a": {"Pt": 0.113, "Co1": 0.023, "Co2": 0.037}}}, "ground_state": {"method": "r²SCAN", "program": "dft", "energy_above_hull_meV_per_atom": 229, "magnetic_order": "ferrimagnetic", "kind_of_order_is_decided_in_this_method": false}, "notes_on_the_results": {"notes": ["In the calculated order, spins are opposed in all of the Co1–Co2 pairs at 2.51 Å and in none of the Co2–Co2 pairs at 2.56 Å. An element's sites are numbered as they come in the structure. The real crystal's pattern can be another.", "Spin–orbit coupling is added to the collinear state by second variation. In r²SCAN the spin moments within atomic spheres are Pt 0.47, Co1 −0.64, Co2 1.22, B −0.06 μB. The magnetic atoms are taken to be those of Co1 and Co2.", "The easy axis is c. Spins at right angles to it, along a, cost 0.92 meV per magnetic atom more, so K = 6.56 MJ/m³, to within about 0.29 from the k-points and how they are summed.", "In meV per magnetic atom, the energy along a less that along c is made of +0.84 from spin–orbit coupling in second variation with smearing, +0.07 from removing the smearing and +0.00 from the dipolar fields between the atoms (without a sample's shape). Half the change in each element's spin–orbit energy is Mg +0.00, Pt +0.54, Co +0.24, B +0.00. That splits what two elements cause together equally between them, and would add up to the first part if second order were exact.", "Orbital moments are means over a site's atoms, projected on orthogonalised (Löwdin) atomic orbitals, in second variation, and positive where parallel to the atom's spin.", "The dipolar part is summed over the spin density of the run without spin–orbit coupling. It leaves out each atom's field on itself, taking an atom to be all the points that lie nearest to it.", "In its projected form, r²SCAN sees the spin density only along the direction that is being tested, so a tilt of the spins away from that direction has no exchange field. Symmetry lets the spins cant when they lie along some of these directions. The projected form leaves out the energy of that canting, which can exceed the whole anisotropy, and reverse its sign.", "The finest k-mesh has 1,296 points. The directions' energies are summed on it by tetrahedra, which have no smearing but converge more slowly with the k-mesh. The density, the spin and orbital moments and the elements' shares have a Gaussian smearing of 0.1 eV. The PAW data and the cutoff, of 627 eV, are the defaults of the DFT code.", "The remaining notes are on the crystal's structure and ground state.", "The magnetic order is undecided, since the lowest states are too close to rank with confidence."]}, "run_times": {"this_property": ["r²SCAN single point (20 atoms, 162 k-points, spin-polarised): 99 s on 8 vCPUs (Intel Xeon).", "NumPy and SciPy, dipolar sum over the spin density: 14 s on 8 vCPUs (Intel Xeon).", "r²SCAN single point with force-theorem magnetic anisotropy, continued from the converged state (20 atoms, 162 k-points, 1,296-point k-mesh for the non-self-consistent bands, spin-polarised): 6.5 min on 8 vCPUs (Intel Xeon).", "Together these used 67 vCPU-minutes."]}}